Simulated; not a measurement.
{"formula": "Zr2NbAl2", "space_group": "P4/mbm", "property": "relaxed structure and formation energy", "method": {"name": "r²SCAN", "program": "dft", "known_error": "On alloys and other crystals with few anions or none in our tests, it missed measured formation enthalpies by 0.05 eV per atom and volumes by 1.5% on average. Its competing phases and elements may have used any of our builds. Put on one zero, their energies agreed within 0.13 meV per atom in nine of ten, but about one magnetic run in fifty ended in another state."}, "notes": ["A learned potential took the relaxation's first steps, and DFT finished it. No distortion of lower symmetry was looked for, except any that an order of spins or orbitals brings, so the crystal may be unstable against one.", "The hull is built from a list of measured and predicted phases of these elements, in the same method. Most of those were relaxed by a learned potential and then loosely by DFT, which in a few left the potential's cell as it was.", "In our tests the cohesive energies of 22 transition metals missed by 0.4 eV per atom on average, and a compound carries its elements' errors in proportion.", "The states at the Fermi level are averaged over about 0.1 eV.", "The formation energy is relative to ω-Zr (lower in r²SCAN than its usual form), bcc Nb and fcc Al.", "Our list of phases has no other structure of this formula, so none was compared.", "r²SCAN can give a metal moments that are too large, or that the real one lacks, and can choose the wrong order."], "structure": {"cell": {"a": 7.266, "c": 3.711}, "sites": [["Zr", "4g", 0.1763, 0.6763, 0], ["Nb", "2b", 0, 0, 0.5], ["Al", "4h", 0.3752, 0.8752, 0.5]], "relaxed_in": "r²SCAN", "before_relaxation": {"source": "a calculated one from the Alexandria database", "space_group": "P4/mbm", "cell": {"a": 7.237, "c": 3.739}, "sites": [["Zr", "4g", 0.1765, 0.6765, 0], ["Nb", "2b", 0, 0, 0.5], ["Al", "4h", 0.3747, 0.8747, 0.5]]}}, "values": {"formation_energy_eV_per_atom": -0.35, "energy_above_hull_meV_per_atom": 113, "cohesive_energy_eV_per_atom": 5.35, "band_gap_eV": 0.0, "states_at_fermi_level_per_eV_per_atom": 0.79, "unenhanced_sommerfeld_coefficient_mJ_per_K2_per_mol_of_atoms": 1.86, "density_g_per_cm3": 5.58, "volume_Å3_per_atom": 19.59, "magnetic_order": "antiferromagnetic", "kind_of_order_is_decided_in_this_method": true, "net_moment_μB_per_formula_unit": 0.0, "dimensions_of_bonding": 3, "is_polar": false, "nearest_neighbours_Å": {"Al–Al": 2.56, "Zr–Al": 2.76, "Nb–Al": 2.87}, "neighbours": {"Zr": "6 Al (2 at 2.76 and 4 at 2.89 Å), 4 Nb at 3.26 Å and 7 Zr (1 at 3.62, 2 at 3.71 and 4 at 3.79 Å)", "Nb": "4 Al at 2.87 Å, 8 Zr at 3.26 Å and 2 Nb at 3.71 Å", "Al": "1 Al at 2.56 Å, 6 Zr (2 at 2.76 and 4 at 2.89 Å) and 2 Nb at 2.87 Å"}, "lowest_mixture_of_other_formulas": [{"formula": "Zr4Al3", "space_group": "P6/mmm", "share_of_atoms": 0.7, "formation_energy_eV_per_atom": -0.512, "structure_is_from": "the Materials Project"}, {"formula": "Nb2Al", "space_group": "P4_2/mnm", "share_of_atoms": 0.3, "formation_energy_eV_per_atom": -0.349, "structure_is_from": "the Materials Project"}], "energy_above_that_mixture_meV_per_atom": 113}, "run_times": {"relaxation_and_ground_state": ["The learned potential PET-MAD, first guess at the structure, which DFT may not use (10 atoms): 12 s on 4 vCPUs (Intel Xeon).", "r²SCAN single point, 9 runs (10 atoms): from 5 s (160 k-points, light settings) to 11 s (160 k-points, spin-polarised, light settings) on 4 vCPUs, summing to 78 s.", "r²SCAN single point, 8 runs (spin-polarised): from 10 s (10 atoms, 160 k-points, light settings) to 19 s (20 atoms, 80 k-points, light settings) on 16 vCPUs (AMD EPYC), summing to 1.8 min.", "r²SCAN relaxation (10 atoms, 192 k-points, 5 steps): 15 s on 4 vCPUs (AMD EPYC).", "r²SCAN relaxation, 3 runs (spin-polarised): from 12 s to 15 s (both of those: 10 atoms, 192 k-points, 5 steps) on 16 vCPUs (AMD EPYC), summing to 41 s.", "r²SCAN single point with band energies (20 atoms, 250 k-points, bands at 88 k-points, spin-polarised): 46 s on 16 vCPUs (AMD EPYC).", "Together these used 58 vCPU-minutes."]}}